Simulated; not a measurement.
{"formula": "Sc6Ru5In", "space_group": "Immm", "property": "relaxed structure and formation energy", "method": {"name": "r²SCAN", "program": "dft", "known_error": "On alloys and other crystals with few anions or none in our tests, it missed measured formation enthalpies by 0.05 eV per atom and volumes by 1.5% on average. Its competing phases and elements may have used any of our builds. Put on one zero, their energies agreed within 0.13 meV per atom in nine of ten, but about one magnetic run in fifty ended in another state."}, "notes": ["A learned potential took the relaxation's first steps, and DFT finished it. No distortion of lower symmetry was looked for, except any that an order of spins or orbitals brings, so the crystal may be unstable against one.", "The hull is built from a list of measured and predicted phases of these elements, in the same method. Most of those were relaxed by a learned potential and then loosely by DFT, which in a few left the potential's cell as it was.", "In our tests the cohesive energies of 22 transition metals missed by 0.4 eV per atom on average, and a compound carries its elements' errors in proportion.", "The states at the Fermi level are averaged over about 0.1 eV.", "A label such as Sc1 counts that element's sites, in the structure's order.", "The formation energy is relative to hcp Sc (ferromagnetic in r²SCAN, unlike the real metal; the moments lower that metal by about 40 meV per Sc atom), hcp Ru and tetragonal In.", "Our list of phases has no other structure of this formula, so none was compared."], "structure": {"cell": {"a": 4.581, "b": 6.565, "c": 13.656}, "sites": [["Sc", "4g", 0, 0.2272, 0], ["Sc", "8l", 0, 0.2616, 0.3257], ["Ru", "2b", 0, 0.5, 0.5], ["Ru", "4i", 0, 0, 0.1679], ["Ru", "4j", 0.5, 0, 0.3385], ["In", "2c", 0.5, 0.5, 0]], "relaxed_in": "r²SCAN", "before_relaxation": {"source": "a calculated one from the Alexandria database", "space_group": "Immm", "cell": {"a": 4.599, "b": 6.605, "c": 13.698}, "sites": [["Sc", "4g", 0, 0.2273, 0], ["Sc", "8l", 0, 0.2617, 0.3256], ["Ru", "2b", 0, 0.5, 0.5], ["Ru", "4i", 0, 0, 0.1679], ["Ru", "4j", 0.5, 0, 0.3386], ["In", "2c", 0.5, 0.5, 0]]}}, "values": {"formation_energy_eV_per_atom": -0.605, "energy_above_hull_meV_per_atom": 0, "cohesive_energy_eV_per_atom": 5.44, "band_gap_eV": 0.0, "states_at_fermi_level_per_eV_per_atom": 0.37, "unenhanced_sommerfeld_coefficient_mJ_per_K2_per_mol_of_atoms": 0.88, "density_g_per_cm3": 7.2, "volume_Å3_per_atom": 17.11, "magnetic_order": "none", "dimensions_of_bonding": 3, "is_polar": false, "nearest_neighbours_Å": {"Sc–Ru": 2.73, "Sc–In": 2.91}, "neighbours": {"Sc1": "6 Ru (2 at 2.73, 2 at 2.74 and 2 at 2.84 Å), 2 In at 2.91 Å and 6 Sc (1 at 2.98, 4 at 3.30 and 1 at 3.58 Å)", "Sc2": "7 Ru at 2.73 to 2.87 Å, 1 In at 2.94 Å and 6 Sc at 3.09 to 3.43 Å", "Ru1": "8 Sc (4 at 2.73 and 4 at 2.85 Å), 4 Ru at 3.24 Å and 2 In at 3.28 Å", "Ru2": "8 Sc (2 at 2.74, 2 at 2.76 and 4 at 2.78 Å) and 6 Ru (2 at 3.24, 2 at 3.27 and 2 at 3.28 Å)", "Ru3": "8 Sc (2 at 2.73, 2 at 2.84 and 4 at 2.87 Å), 2 In at 3.18 Å and 4 Ru (2 at 3.27 and 2 at 3.28 Å)", "In": "8 Sc (4 at 2.91 and 4 at 2.94 Å) and 6 Ru (4 at 3.18 and 2 at 3.28 Å)"}, "lowest_mixture_of_other_formulas": [{"formula": "Sc5Ru4In", "space_group": "P4/mmm", "share_of_atoms": 0.833, "formation_energy_eV_per_atom": -0.611, "structure_is_from": "OQMD"}, {"formula": "ScRu", "space_group": "Pm-3m", "share_of_atoms": 0.167, "formation_energy_eV_per_atom": -0.559, "structure_is_from": "the Materials Project"}], "energy_above_that_mixture_meV_per_atom": -3}, "notes_on_the_results": {"notes": ["The relaxed crystal is itself among the listed phases, one from Alexandria.", "No lower state came from starting with parallel spins."]}, "run_times": {"relaxation_and_ground_state": ["The learned potential PET-MAD, first guess at the structure, which DFT may not use (12 atoms): 17 s on 4 vCPUs (AMD EPYC).", "r²SCAN single point, 5 runs (12 atoms): from 12 s (160 k-points, light settings) to 27 s (432 k-points) on 4 vCPUs (AMD EPYC), summing to 99 s.", "r²SCAN relaxation, 2 runs (12 atoms): 15 s (192 k-points, 5 steps) and 18 s (432 k-points, 4 steps) on 16 vCPUs (AMD EPYC).", "r²SCAN single point with band energies (12 atoms, 240 k-points, bands at 171 k-points): 15 s on 16 vCPUs (AMD EPYC).", "Together these used 21 vCPU-minutes."]}}